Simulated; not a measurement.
{"formula": "LiOH", "space_group": "P4/nmm", "property": "band gap under pressure", "method": {"name": "r²SCAN+rVV10, from cells of slightly less and more volume with the shape and atoms relaxed, at 0 K", "program": "dft", "known_error": "In our tests of r²SCAN on nine mostly stiff crystals without moments, the gap's dE/d ln V was on average 1.0 eV from the measured one and its dE/dP 7 meV per GPa, though a soft crystal's error per GPa can be many times that."}, "notes": ["Its molecules, chains or layers are only weakly bound to one another, so the modulus, and any slope per GPa, is rough.", "The remaining notes are on the crystal's structure and ground state.", "A real form can lie above another if it is made at high pressure or temperature. DFT can also misrank two forms, as r²SCAN puts rutile above anatase, and hcp Co above bcc.", "The gap in r²SCAN+rVV10 is typically 20 to 30% too narrow, by our tests."], "values": {"gap_slope_with_pressure_meV_per_GPa": 158, "gap_slope_with_log_volume_eV": -3.41, "least_direct_gap_slope_with_log_volume_eV": -3.41, "hydrostatic_bulk_modulus_GPa": 21.6}, "structure": {"origin_choice": 2, "cell": {"a": 3.497, "c": 4.17}, "sites": [["Li", "2a", 0.75, 0.25, 0], ["O", "2c", 0.25, 0.25, 0.2028], ["H", "2c", 0.25, 0.25, 0.4332]], "relaxed_in": "r²SCAN+rVV10", "starting_structure": "a measured one from the Crystallography Open Database"}, "measured": ["The measured bulk modulus is 11.4 ± 0.7 GPa, with deuterium in place of hydrogen, at room temperature, by neutron diffraction under pressure, on a powder (Ridley et al., Materials Advances, 2022).", "A bulk modulus that is fitted to volumes under pressure depends on how fast the fit lets it rise with pressure, and can be off by several per cent. At room temperature it also tends to lie below its value at 0 K."], "ground_state": {"method": "r²SCAN+rVV10", "program": "dft", "energy_above_hull_meV_per_atom": 7, "band_gap_eV": 4.89, "magnetic_order": "none"}, "notes_on_the_results": {"notes": ["With 2% less and more volume (steps of 0.02 in ln V), and the shape and atoms relaxed, the pressure changes by +0.47 and −0.40 GPa, which is a bulk modulus of 21.6 GPa. Each 1% of volume changes a by 0.14% and c by 0.73%.", "The r²SCAN+rVV10 gap changes by +69 meV when squeezed and by −67 meV when stretched, so dE/d ln V is −3.41 eV and dE/dP is 157.5 meV per GPa.", "The gap stays direct, so the least direct gap has nearly the same slope.", "The remaining notes are on the crystal's structure and ground state.", "Its volume ends 6% smaller than in the measured structure from which it began. The calculation leaves out thermal and zero-point expansion.", "The crystal lies 7 meV per atom above another structure of this formula, one from our own calculations in space group P4_2/mbc."]}, "run_times": {"this_property": ["r²SCAN+rVV10 relaxation in a fixed cell, 5 runs (6 atoms, 720 k-points): from 7 s (3 steps) to 12 s (5 steps) on 4 vCPUs (AMD EPYC), summing to 45 s.", "r²SCAN+rVV10 single point with band energies, 3 runs (6 atoms, 192 k-points): from 4 s (bands at 58 k-points) to 5 s (bands at 61 k-points) on 4 vCPUs (AMD EPYC), summing to 14 s.", "Together these used 3.9 vCPU-minutes."]}}